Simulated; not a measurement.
{"series": "Interstitials at the perfect basal screw dislocation (shuffle set) in AlN", "what_changes": "the defect", "about": "These values are gathered from the members' own records, and the series may have further members that aren't given here. A pair of members is compared in the methods that have both. The methods disagree on it if two put it in opposite orders, each by more than any stated margin, and it's otherwise too close to tell if one is within that margin. Signs are counted likewise. A percentage is null where the mean size is within the margin. Agreement between methods doesn't show that they're right.", "quantities": [{"quantity": "the binding energy at the best place found, with the Fermi level at mid-gap unless a note says otherwise, in eV (positive for attraction)", "methods_and_checks": ["Plane-wave PAW DFT, on periodic arrays of dislocations 1 to 4 nm apart. r²SCAN relaxed the structures, and the other methods are single points. This kind of calculation missed its small check against measurements. In Si, r²SCAN binds neutral O 44% and neutral B 90% more strongly than measured, and neutral Au 53% more weakly, though measurements average over sites. A weaker check of sites, mostly against images of nitride alloys, passed with 9 of 10: in eight cases in GaN, AlN and diamond (four from one experiment) r²SCAN puts the solute on the observed side of the core, as its size alone would, and in GaN it picks the dislocation that gathers more Al, but not the one that gathers more Mg. Binding energies in other hosts, and the charge levels, are unchecked."], "members": [{"member": "H", "note": "Its charge is +1 at the core and +1 in the perfect crystal.", "r²SCAN": 1.2, "HSE06": 1.2, "dielectric-dependent r²SCAN hybrid": 1.25}, {"member": "Li", "note": "Its charge is +1 at the core and +1 in the perfect crystal.", "r²SCAN": 0.24, "HSE06": 0.23, "dielectric-dependent r²SCAN hybrid": 0.25}, {"member": "Be", "note": "Its charge is +2 at the core and +2 in the perfect crystal.", "r²SCAN": 1.75, "HSE06": 1.72, "dielectric-dependent r²SCAN hybrid": 1.9}, {"member": "C", "note": "Its charge is +1 at the core and +1 in the perfect crystal.", "r²SCAN": 3.69, "HSE06": 3.79, "dielectric-dependent r²SCAN hybrid": 3.86}, {"member": "N", "note": "Its charge is −1 at the core and −1 in the perfect crystal.", "r²SCAN": 3.84, "HSE06": 3.83, "dielectric-dependent r²SCAN hybrid": 3.92}, {"member": "O", "r²SCAN": 4.0, "HSE06": 3.98, "dielectric-dependent r²SCAN hybrid": 4.13}, {"member": "Na", "note": "Its charge is +1 at the core and +1 in the perfect crystal.", "r²SCAN": 0.66, "HSE06": 0.65, "dielectric-dependent r²SCAN hybrid": 0.7}, {"member": "Mg", "note": "Its charge is +1 at the core and +2 in the perfect crystal. Its record lists doubts.", "r²SCAN": 2.33, "HSE06": 1.97, "dielectric-dependent r²SCAN hybrid": 2.33}, {"member": "Ni", "note": "Its charge is 0 at the core and +1 in the perfect crystal.", "r²SCAN": 2.89, "HSE06": 2.23, "dielectric-dependent r²SCAN hybrid": 2.24}], "agreement": {"margin": 0.03, "all methods": {"on_each_member's_sign": {"agree": 9, "disagree": 0}, "on_each_pair's_order": {"agree": 35, "disagree": 1}}, "HSE06 against r²SCAN": {"on_each_member's_sign": {"agree": 9, "disagree": 0}, "on_each_pair's_order": {"agree": 36, "disagree": 0}, "mean_difference": -0.111, "mean_absolute_difference_as_percent_of_the_mean_size": 5.8, "mean_absolute_difference_in_changes_between_members_as_percent_of_their_mean_size": 13.6}, "dielectric-dependent r²SCAN hybrid against r²SCAN": {"on_each_member's_sign": {"agree": 9, "disagree": 0}, "on_each_pair's_order": {"agree": 35, "disagree": 1}, "mean_difference": -0.00222, "mean_absolute_difference_as_percent_of_the_mean_size": 6.2, "mean_absolute_difference_in_changes_between_members_as_percent_of_their_mean_size": 13.1}}}]}